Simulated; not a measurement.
{"formula": "SnSbO4", "space_group": "Cmmm", "property": "spin–orbit splittings at the band edges", "method": {"name": "r²SCAN with spin–orbit coupling", "program": "dft", "known_error": "In our tests on 11 semiconductors with no atom heavier than tellurium, r²SCAN's split-off energies were typically 5% under the measured ones (in Carrier and Wei, arXiv:cond-mat/0403409), while its gaps are usually too narrow, and its spin splittings have had only one test against measurement (Sakano et al., arXiv:1205.3005)."}, "notes": ["The bands, and so the gap, were made self-consistent with spin–orbit coupling, with no atom moved.", "The crystal has an inversion, which with time reversal keeps every level twofold, so no band's spins are split.", "Coordinates of k are in the reciprocal axes of the conventional cell."], "values": {"r²SCAN_gap_without_the_coupling_eV": 0.61, "r²SCAN_gap_with_the_coupling_eV": 0.61, "valence_top_at": "near k = (0.44, 0.5, 0.5)", "conduction_bottom_at": "zone-boundary point k = (0, 0, 0.5)", "valence_spin_splitting_meV": 0, "valence_spin_splitting_coefficient_α_eV_Å": 0, "conduction_spin_splitting_meV": 0, "conduction_spin_splitting_coefficient_α_eV_Å": 0}, "structure": {"cell": {"a": 6.772, "b": 6.862, "c": 6.591}, "sites": [["Sn", "4k", 0, 0, 0.2468], ["Sb", "2b", 0.5, 0, 0], ["Sb", "2c", 0.5, 0, 0.5], ["O", "4i", 0, 0.2002, 0], ["O", "4j", 0, 0.1817, 0.5], ["O", "8o", 0.3045, 0, 0.2235]], "relaxed_in": "r²SCAN", "starting_structure": "a calculated one from the Alexandria database"}, "ground_state": {"method": "r²SCAN", "program": "dft", "energy_above_hull_meV_per_atom": 118, "magnetic_order": "none"}, "notes_on_the_results": {"notes": ["Without the coupling, neither edge is a threefold level that lies clear of the other bands, so no split-off energy is given.", "The remaining notes are on the crystal's structure and ground state.", "At its size, the gap in r²SCAN is typically 20 to 40% too narrow, by our tests, and can be under half the real one."]}, "run_times": {"this_property": ["r²SCAN+SOC single point with band energies (12 atoms, 96 k-points, with a search for the band edges over many further k-points): 13 s on 16 vCPUs (AMD EPYC)."]}}